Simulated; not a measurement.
{"formula": "C8H11Cl2O2PPd", "space_group": "P-1", "property": "refractive index and optical absorption", "method": {"name": "r²SCAN+rVV10 by independent particles, moved to HSE06's gap, without excitons, local fields, phonons or spin–orbit coupling", "program": "dft", "known_error": "In our tests on three crystals of molecules or rare-gas atoms the refractive index was 6 to 9% too high, partly because their relaxed cells are denser than the measured ones."}, "notes": ["If this gap lies between the filled and the empty d levels of Pd, excitations within that shell can absorb light far below it.", "The onsets rest on HSE06's gap, which is too narrow in such crystals, and leave out excitons, which lower a real edge and so take back much of that error, or reverse it. In our two tests, that gap lay 0.3 and 0.4 eV above the measured edge of absorption.", "Coordinates of k are in the reciprocal axes of the conventional cell.", "The remaining notes are on the crystal's structure and ground state.", "In a crystal of molecules, the gap in r²SCAN+rVV10 was typically 35 to 45% narrower than by G₀W₀ in our tests."], "values": {"refractive_index_at_long_wavelengths": 1.8, "electronic_permittivity": 3.22, "refractive_index_at_589_nm": 1.84, "refractive_index_at_589_nm_by_polarisation": {"at 20° from a": 1.74, "at 38° from b": 1.83, "at 48° from c": 1.95}, "birefringence_at_long_wavelengths": 0.188, "birefringence_at_589_nm": 0.214, "abbe_number": 23, "onset_of_direct_absorption_at_1_per_μm_eV": 3.91, "onset_above_band_gap_eV": 0.07, "onset_of_direct_absorption_at_10_per_μm_eV": 4.16, "direct_absorption_at_589_nm_per_μm": 0, "efficiency_of_an_ideal_solar_cell_0.5_μm_thick_by_direct_absorption_percent": 0.1}, "structure": {"cell": {"a": 6.848, "b": 8.88, "c": 9.804, "alpha": 87.4, "beta": 91.5, "gamma": 69.54}, "sites": [["Pd", "2i", 0.1008, 0.3758, 0.1471], ["H", "2i", 0.0622, 0.576, 0.5606], ["H", "2i", 0.0881, 0.1055, 0.8009], ["H", "2i", 0.0924, 0.6979, 0.4185], ["H", "2i", 0.1682, 0.0114, 0.6441], ["H", "2i", 0.227, 0.9971, 0.0279], ["H", "2i", 0.2634, 0.6617, 0.5665], ["H", "2i", 0.2712, 0.4164, 0.8044], ["H", "2i", 0.3498, 0.9685, 0.7865], ["H", "2i", 0.3705, 0.9378, 0.4612], ["H", "2i", 0.3432, 0.3161, 0.5716], ["H", "2i", 0.4866, 0.26, 1.0047], ["C", "2i", 0.1048, 0.6794, 0.5292], ["C", "2i", 0.187, 0.9965, 0.7553], ["C", "2i", 0.2802, 0.9828, 0.2464], ["C", "2i", 0.3227, 0.928, 0.1151], ["C", "2i", 0.402, 0.8952, 0.3595], ["C", "2i", 0.3959, 0.3031, 0.7903], ["C", "2i", 0.4359, 0.248, 0.6599], ["C", "2i", 0.4842, 0.7847, 0.0968], ["P", "2i", 0.0663, 0.1672, 0.2573], ["O", "2i", 0.0419, 0.177, 0.4177], ["O", "2i", 0.1337, 0.8603, 0.8054], ["Cl", "2i", 0.1377, 0.6117, 0.0305], ["Cl", "2i", 0.3518, 0.3665, 0.31]], "relaxed_in": "r²SCAN+rVV10", "starting_structure": "a measured one from the Crystallography Open Database"}, "ground_state": {"method": "r²SCAN+rVV10", "program": "dft", "energy_above_hull_meV_per_atom": 154, "magnetic_order": "none"}, "notes_on_the_results": {"notes": ["Every transition is moved up by 1.25 eV, which makes the least direct gap 3.85 eV, as in HSE06. That is also its band gap, to within 0.02 eV.", "The transition across r²SCAN+rVV10's least direct gap, at the zone-boundary point k = (0, 0.5, 0), is forbidden or nearly so: its Kane energy 2|p|²/m is under 0.01 eV. The first transition at that point whose mean Kane energy is 1 eV or more lies 1.85 eV higher.", "Some polarisation reaches 1 per μm at 3.88 eV, and at 4.60 eV all of them do, a spread of 0.71 eV. The first polarisation lies nearly perpendicular to the ac plane and the last at 44° from a, 67° apart. In between, the strongest absorption falls back to 0.16 per μm, at 4.00 eV.", "Up to 11 eV, the mean ε₂, smoothed by 0.1 eV, has peaks of 1.1 at 4.2 eV, 1.1 at 4.8 eV, 1.3 at 5.2 eV and 4.5 at 6.6 eV."]}, "run_times": {"this_property": ["HSE06 single point with band energies (50 atoms, 24 k-points, bands at 7 k-points): 36 s on 32 vCPUs (Intel Xeon).", "r²SCAN+rVV10 single point with independent-particle optics (50 atoms, 36 k-points, 231 bands, k·p interpolation between the k-points): 51 s on 16 vCPUs (AMD EPYC).", "r²SCAN+rVV10 single point with independent-particle optics (50 atoms, 36 k-points, 1 k-point for the optics, 83 empty bands): 32 s on 16 vCPUs (AMD EPYC).", "Together these used 41 vCPU-minutes."]}}